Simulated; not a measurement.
{"formula": "SrSnO3", "space_group": "Imma", "property": "point defect", "of": {"defect": "Sr vacancy"}, "method": {"name": "r²SCAN supercell at one k-point, searched from several starting structures in PBEsol, corrected for its size, and set against HSE06's band edges, with the energies of the states that are stable or nearly so from a larger supercell of 130 atoms", "program": "VASP 6.6.1, with our DFT code for the band edges and the permittivity, and pydefect 0.10.1 for the correction", "known_error": "This sort of defect wasn't checked systematically, but donors' levels deeper than 0.1 eV were 0.4 eV from measured ones on average, and anion vacancies' 0.6 eV, and localised holes were up to 0.8 eV too deep; formation energies were 0.5 eV off for Schottky and Frenkel pairs, nearly all in halides, and a like calculation of neutral oxygen vacancies was 0.8 eV off; those tests had no larger supercell."}, "notes": ["Charges from +4 to −2 were calculated, in a supercell of 60 atoms whose images lie 9.9 Å apart. There, at one mean-value k-point, away from Γ, VASP relaxed 42 defect structures with PBEsol, and then, with r²SCAN, the best at each charge that the defect held. A relaxation stops, often at its first step in the second functional, once it is predicted to gain under 4 meV more in the first or 8 meV in the second, and that gain is counted. One that runs out of steps may have up to 50 meV left. The size correction (after Kumagai and Oba) uses a static permittivity of 13 to 22 by axis.", "The remaining notes are on the crystal's structure and ground state.", "The gap in r²SCAN is typically 20 to 30% too narrow, by our tests."], "caution": "Some of these results are doubtful; see the notes after them.", "values": {"host_band_gap_eV": 3.47, "stable_charges": null, "transition_levels": [{"charges": "0/-1", "above_valence_band_eV": null, "below_conduction_band_eV": null}, {"charges": "-1/-2", "above_valence_band_eV": 1.22, "below_conduction_band_eV": 2.25, "kind": "hole localised at the defect"}], "formation_energy_with_fermi_level_at_valence_band_top_eV": {"+2": 3.06, "0": null, "-1": 5.08, "-2": 6.31}, "formation_energy_with_fermi_level_in_mid_gap_eV": 2.84, "growth_for_these_energies": {"favours_the_defect": "most", "chemical_potentials_from_elements_at_0_K_eV": {"Sr": -5.68}, "in_equilibrium_with": ["O₂ gas at 1000 K and 1 bar", "solid SnO₂ from the Materials Project"]}, "opposite_growth": {"chemical_potentials_from_elements_at_0_K_eV": {"Sr": -2.97}, "in_equilibrium_with": ["elemental Sn", "solid Sr₃Sn₂O₇ from the Materials Project"], "adds_to_formation_energy_eV": 2.72}, "unpaired_electrons": {"-1": 1, "-2": 0}, "capture_of_a_carrier": {"charge_before": -1, "captures": "electron", "zero_phonon_line_eV": 2.25, "relaxation_energy_eV": 0.94, "mean_phonon_energy_meV": 51, "huang_rhys_factor": 18.5, "classical_barrier_to_nonradiative_capture_eV": 0.45, "emission_peak_if_radiative_eV": 1.31, "emission_width_at_300_K_eV": 0.59}}, "structure": {"cell": {"a": 5.717, "b": 8.051, "c": 5.763}, "sites": [["Sr", "4e", 0, 0.25, 0.4927], ["Sn", "4a", 0, 0, 0], ["O", "4e", 0, 0.25, 0.9268], ["O", "8g", 0.25, 0.0402, 0.25]], "relaxed_in": "r²SCAN", "starting_structure": "a calculated one from the Materials Project"}, "ground_state": {"method": "r²SCAN", "program": "our DFT code", "energy_above_hull_meV_per_atom": 0, "magnetic_order": "none"}, "notes_on_the_results": {"notes": ["The perfect crystal gains by a distortion that a defect or a carrier set off in another calculation, so it is probably unstable at 0 K, and these numbers are for the undistorted form.", "Aligned by the mean electrostatic potential, HSE06's valence-band top lies 0.81 eV below r²SCAN's, and its conduction-band bottom 0.08 eV above r²SCAN's, whose gap is 2.58 eV with the supercell's settings. These values leave out spin–orbit coupling, which hardly changes the ground state's gap. Unless it is said below, a deep level stays put while those edges move, so its depth changes by that edge's shift.", "With r²SCAN, VASP also relaxed the states that are stable or nearly so in a larger supercell, of 130 atoms whose images lie 12.7 Å apart, and corrected them likewise. That changed their energies by −0.09 eV at +2, −0.09 eV at +1, −0.05 eV at 0, 0.00 eV at −1 with the hole trapped and +0.05 eV at −2. The results include those changes, while the structures, the relaxation that follows a capture and any other state's energy are the first cell's. Counting from the valence-band top, the first cell alone gave (+2/−1) unsettled at 0.65 eV; (−1/−2) at 1.17 eV.", "The level (0/−1) isn't given: a further hole may well be held like the one before it, but this method can't show how deeply. At the level (−1/−2) the hole is localised on a single O (one with 2 Sn and 3 Sr neighbours). Its energy is taken from the orbital that it empties, in the distorted cell with that orbital filled, since r²SCAN would spread it out, and moves with the valence-band top from r²SCAN to HSE06.", "At a charge of −2, its 7 nearest O (at first 2.50 to 2.90 Å away) move by 0.1 to 0.3 Å outwards. At a charge of +2, one O atom nearby moves 3.2 Å, into the empty site, and then has 2 O at 1.48 Å. At a charge of −1 the defect has the localised hole. 78% of its orbital is on one O. The O's 2 bonds to Sn, of 2.01 Å, lengthen by 0.11 Å, and its 3 bonds to Sr, of 2.94 to 3.15 Å, lengthen by between 0.04 and 0.07 Å.", "At a charge of 0 it or the atoms near it can rearrange, but the best such structure that was found misses being stable by 0.68 eV where it comes nearest: one O atom nearby moves 1.5 Å, and then has 1 O at 1.54 Å.", "At a charge of −1 the defect can capture an electron from the conduction-band bottom, which frees 2.25 eV. The atoms then move, by 2.3 amu^½ Å in mass-weighted distance, and give 0.94 eV to phonons, so the emission peaks at 1.31 eV. Of that relaxation, 0.33 eV is the correction for the cell's size, mostly for the ions' polarisation beyond it. The motion and its forces are only those within the cell. By the forces that set off that motion, the phonons' mean energy is 51 meV, and so the Huang–Rhys factor is 19. That makes the band 0.52 eV wide at half its height in the cold, and 0.59 eV at 300 K. The two states' parabolas cross 0.45 eV up, which is the classical barrier to capture without light. Any error in HSE06's gap passes into these energies. Stiff modes rule the phonons' mean energy, so the Huang–Rhys factor is a lower bound. In our tests in GaN, this method's emission peaks were 0.15 to 0.9 eV too low.", "At a charge of +4, +2 and 0 at least one starting structure didn't settle, or rearranged the whole cell, and is left out. At a charge of 0 or above, the vacancy's holes can bond the anions around it in many ways. So further starting structures brought those anions together, or moved one towards the empty site. The most promising new structures, if any, were also relaxed in r²SCAN, and count where it finds them clearly lower. A still lower one isn't ruled out.", "These further numbers aren't settled. By r²SCAN's own states, at +4, +3, +2, +1, 0 and −2, without the trapped one, (+2/−2) lies 0.81 eV above the valence-band top.", "With the Fermi level at the valence-band top, Sn on Sr's site and a distant vacancy of Sn together cost 1.8 eV less, so there this vacancy may turn into such a pair. By this method a hole also traps itself in the perfect crystal, by 0.40 eV, so no more than the rest of its depth binds it to the defect. Whether a charge more positive than 0 is stable isn't known, since that turns on an energy that this method can't give.", "These numbers aren't settled, and are only for information. The charges that came out stable are +2, −1 and −2. With the Fermi level at the valence-band top, the formation energy came out at 4.26 eV at a charge of +1 and 5.00 eV or less at 0. A bound isn't a run's energy, but that of the next charge with a weakly bound carrier added. Counted from the valence-band top, the runs put the level (+2/−1) at 0.68 eV.", "O₂ is taken as no richer than at 1000 K and 1 bar, and all else is at 0 K. With the Fermi level less than 0.32 eV below the conduction-band bottom its energy is below zero, so it would form until it had pushed the Fermi level back.", "Only the nearest neighbours are listed, so longer bonds may be left out. HSE06 often makes so wide a gap too narrow, by a few tenths of an eV or, in the widest, by over 2 eV, so levels may lie further from one edge or both than is given, and one just inside the true gap may be missed. The edges' error also passes into the formation energies of charged states, and of those with a shallow or localised carrier.", "Another form of this crystal is 4 meV per atom lower, so this one may be unstable to a distortion that this supercell can't hold."]}, "run_times": {"this_property": ["Our DFT code, r²SCAN single point (10 atoms, 4×4×4 k-mesh): 7 s on 4 vCPUs (AMD EPYC).", "Our DFT code, HSE06 single point with band energies (10 atoms, 4×4×4 k-mesh, bands at 1 k-point): 32 s on 16 vCPUs (AMD EPYC).", "Our DFT code, r²SCAN single point with band energies (10 atoms, 5×5×5 k-mesh, bands at 4 k-points): 8 s on 4 vCPUs (AMD EPYC).", "Our DFT code, r²SCAN DFPT Γ-point phonons, permittivity and Born charges with their ground state (10 atoms, 5×5×5 k-mesh, further k-points of its own for the field's response): 25 s on 16 vCPUs (AMD EPYC).", "pydefect, finite-size charge corrections, 51 runs: 2 to 4 s each on 4 vCPUs, summing to 2.3 min.", "Its runs, timed or not, include those on the perfect crystal, and any on an element, but not those behind its hull of competing phases."]}}